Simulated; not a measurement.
{"formula": "CdS", "space_group": "P6_3mc", "property": "a dopant's or impurity's charge states, levels and formation energy", "of": {"defect": "interstitial Li"}, "series": ["Guests between the atoms in CdS (P6_3mc)", "Li between the atoms in different crystals"], "results": {"r²SCAN+rVV10": {"method": {"name": "r²SCAN+rVV10 supercell at one k-point, searched from several starting structures in PBEsol, corrected for its size, and set against HSE06's band edges, with the energies of the states that are stable or nearly so from a larger supercell of 96 atoms", "program": "VASP 6.6.1 for the supercells and the alignment of the band edges, and our DFT code for the host's permittivities, gap in HSE06 and competing phases, with our own scripts for the search, the relaxations and the size correction", "known_error": "As it's run here, against 10 measured levels of interstitials (all in Si or Ge), this method was 0.08 eV off on average, or 7% of the gap (18% at worst), where guessing mid-gap is 27% off. Any that it didn't find in the gap (2) count as at its edge. That passed our mark. The tests of the method as it's run here weren't blind: the calculation, and our rules for which values count, were refined after results on those cases had been seen, though nothing was fitted to them. Formation energies were checked only for 8 interstitial 3d metals in Si, and were 0.43 eV (16%) from measured ones on average, and mostly too low.", "formation_energies": "They are VASP's, all lowered by 0.01 eV, which is our DFT code's difference from it on single points at a charge of +1, each with its own elements. That is because VASP's PAW files here are lighter."}, "values": {"host_band_gap_in_HSE06_eV": 2.23, "stable_charges": [1, 0], "transition_levels": [{"charges": "+1/0", "rests_on": "a hydrogen-like model with r²SCAN's band mass", "above_valence_band_eV": 2.2, "below_conduction_band_eV": 0.03, "kind": "shallow donor"}], "formation_energy_with_fermi_level_at_valence_band_top_eV": {"+1": -1.19, "0": 1.01}, "formation_energy_with_fermi_level_in_mid_gap_eV": -0.07, "growth_for_these_energies": {"favours_the_defect": "most", "chemical_potentials_from_elements_at_0_K_eV": {"Li": -1.48}, "in_equilibrium_with": ["elemental Cd", "solid Li₂S from the Materials Project"]}}, "bader_charges": {"method": "Bader's partition of r²SCAN+rVV10's density in our DFT code, on VASP's structures and spins, in units of e. They are usually much smaller than formal charges.", "by_the_cell's_charge": {"+1": {"guest": 0.9, "nearest_neighbours": [{"element": "Cd", "count": 1, "mean_charge": 0.91, "in_the_perfect_crystal": 0.94}, {"element": "S", "count": 3, "mean_charge": -1.03, "in_the_perfect_crystal": -0.94}]}}}, "second_code": {"method": "Our DFT code repeated the stable states in r²SCAN+rVV10 as single points on VASP's structures and spins, with its own PAW files and its own energies of the elements. It then searched each for a lower electronic state, with the spin free and the atoms held. The structures, the band edges, any change in a larger supercell and any hydrogen-like estimate are taken from the first calculation, so those aren't checked.", "formation_energy_from_the_elements_in_mid_gap": {"VASP_eV": -1.54, "dft_eV": -1.56, "difference_as_percent": -0.8}, "search_by_charge": {"+1": "It found no state more than 0.05 eV lower."}}}, "HSE06": {"method": {"name": "HSE06 supercell at one k-point, with the atoms relaxed from where r²SCAN+rVV10 left them after a search in PBEsol, and corrected for its size, with r²SCAN+rVV10's changes of energy in a larger supercell of 96 atoms", "program": "Our DFT code, after the semilocal runs in VASP 6.6.1, with our own scripts for the search, the relaxations and the size correction", "known_error": "As it's run here, against 9 measured levels of interstitials (all in Si or Ge), this method was 0.13 eV off on average, or 12% of the gap (28% at worst), where guessing mid-gap is 26% off. Any that it didn't find in the gap (2) count as at its edge. That missed our pass mark, since it lacked over a fifth of the levels. It gave no value for 1 more. The tests of the method as it's run here weren't blind: the calculation, and our rules for which values count, were refined after results on those cases had been seen, though nothing was fitted to them."}, "values": {"host_band_gap_eV": 2.23, "stable_charges": [1, 0], "transition_levels": [{"charges": "+1/0", "rests_on": "a hydrogen-like model with r²SCAN's band mass", "above_valence_band_eV": 2.2, "below_conduction_band_eV": 0.03, "kind": "shallow donor"}]}}, "DD-RSH-CAM": {"method": {"name": "DD-RSH-CAM supercell at one k-point, with the atoms relaxed from where r²SCAN+rVV10 left them after a search in PBEsol, and corrected for its size, with r²SCAN+rVV10's changes of energy in a larger supercell of 96 atoms", "program": "Our DFT code, after the semilocal runs in VASP 6.6.1, with our own scripts for the search, the relaxations and the size correction", "known_error": "As it's run here, against 9 measured levels of interstitials (all in Si or Ge), this method was 0.23 eV off on average, or 20% of the gap (54% at worst), and mostly too high, where guessing mid-gap is 26% off. Any that it didn't find in the gap (2) count as at its edge. That missed our pass mark, since it lacked over a fifth of the levels. It gave no value for 1 more. The tests of the method as it's run here weren't blind: the calculation, and our rules for which values count, were refined after results on those cases had been seen, though nothing was fitted to them."}, "values": {"host_band_gap_eV": 2.81, "stable_charges": [1, 0], "transition_levels": [{"charges": "+1/0", "rests_on": "a hydrogen-like model with r²SCAN's band mass", "above_valence_band_eV": 2.78, "below_conduction_band_eV": 0.03, "kind": "shallow donor"}]}}}, "agreement": "The functionals r²SCAN+rVV10, HSE06 and DD-RSH-CAM agree that this defect can turn positive (a donor level), and that it is stable at a charge of +1 and 0. A level counts here however deep it is, and needn't dope the crystal. The one level that can be compared is (+1/0): r²SCAN+rVV10, HSE06 and DD-RSH-CAM make it shallow by the same hydrogen-like model, and differ by under 1% of the gap. These results aren't independent: the hybrids start from r²SCAN+rVV10's structures and spins, or from each other's, and try no other charge, and r²SCAN+rVV10 takes HSE06's band edges.", "formation_energy_from_the_elements_in_mid_gap": {"about": "The guest comes from its element at 0 K, and any atom that it replaces returns to its own, so no compound limits their chemical potentials. The Fermi level is in the middle of HSE06's gap, and each method has its own lowest charge there. The elements have r²SCAN's structures and magnetic orders in each method, but for weak moments and moves worth under 0.05 eV, and any change that r²SCAN found in a larger supercell is added in each. Unless it's noted otherwise, the r²SCAN and rev-vdW-DF2 values are VASP's, shifted by our DFT code's difference from it on single points in r²SCAN. The HSE06 value comes from the same code and supercells as its levels, with no dispersion forces. The rev-vdW-DF2 value comes from single points in VASP on r²SCAN's structures and spins, at each charge within 0.5 eV of the lowest in r²SCAN. HSE06's and rev-vdW-DF2's formation energies haven't been checked against measurements.", "r²SCAN+rVV10": {"program": "VASP, shifted towards our DFT code", "charge": 1, "energy_eV": -1.56}, "HSE06": {"program": "our DFT code", "charge": 1, "energy_eV": -1.45, "by_charge_with_fermi_level_at_valence_band_top_eV": {"+1": -2.56}}, "rev-vdW-DF2": {"program": "VASP, shifted towards our DFT code", "charge": 1, "energy_eV": -1.48}, "agreement": {"on_the_sign": "they agree", "spread_eV": 0.11, "spread_as_percent_of_the_mean_size": 7}}, "explaining_quantities": {"about": "These are for the first supercell, and the charges that came out stable, except those whose energy is only an estimate. Each functional relaxes from the last one's structure, and stops once it's predicted to gain under 8 meV more (16 in r²SCAN, after its first step), so distances may be a few hundredths of an Å off its own minimum, or still the last one's. One k-point can split bonds that should be equal, by as much as 6% for a soft centre in a narrow gap, and so a splitting of that size doesn't show a real distortion. A guest's move off its site may be false too. Orbitals are Kohn–Sham ones at the supercell's one k-point, which misses the band edges, and count from that functional's own valence-band top with no correction for the cell's charge, so they aren't transition levels. The nearest atoms needn't all be bonded.", "host_band_edges_on_r²SCAN+rVV10's_structure_with_the_mean_potentials_aligned": {"r²SCAN+rVV10": {"valence_band_top_eV": 0.0, "conduction_band_bottom_eV": 1.6}, "HSE06": {"valence_band_top_eV": -0.38, "conduction_band_bottom_eV": 1.85}}, "host_static_permittivity_in_r²SCAN_principal_values": [8.5, 8.5, 9.1], "r²SCAN+rVV10": {"moments_and_shares": "within VASP's atomic spheres", "by_charge": {"+1": {"no_atom_moved_in_this_functional": true, "nearest_atoms_Å": {"S": [2.47, 2.47, 2.54], "Cd": [2.99, 3.02, 3.05, 3.06]}, "largest_move_of_a_host_atom_Å": 0.19, "the_cell's_moment_μB": 0, "highest_filled_orbital": {"eV": -0.23, "percent_on_the_guest": 0}, "lowest_empty_orbital": {"eV": 2.45, "percent_on_the_guest": 1}}}}, "HSE06": {"moments_and_shares": "Hirshfeld's and Voronoi's, in our DFT code", "by_charge": {"+1": {"no_atom_moved_in_this_functional": true, "nearest_atoms_Å": {"S": [2.47, 2.47, 2.54], "Cd": [2.99, 3.02, 3.05, 3.06]}, "largest_move_of_a_host_atom_Å": 0.19, "the_cell's_moment_μB": 0, "highest_filled_orbital": {"eV": -0.24, "percent_on_the_guest": 0}, "lowest_empty_orbital": {"eV": 3.09, "percent_on_the_guest": 2}}}}, "DD-RSH-CAM": {"moments_and_shares": "Hirshfeld's and Voronoi's, in our DFT code", "by_charge": {"+1": {"nearest_atoms_Å": {"S": [2.45, 2.46, 2.51], "Cd": [3.01, 3.03, 3.05]}, "largest_move_of_a_host_atom_Å": 0.2, "the_cell's_moment_μB": 0, "highest_filled_orbital": {"eV": -0.25, "percent_on_the_guest": 0}, "lowest_empty_orbital": {"eV": 3.71, "percent_on_the_guest": 1}}}}}, "structure": {"host": {"relaxed_in": "r²SCAN+rVV10", "relaxed_by": "our DFT code", "cell": {"a": 4.144, "c": 6.736}, "sites": [["Cd", "2b", "1/3", "2/3", 0], ["S", "2b", "1/3", "2/3", 0.3768]], "starting_structure": "a measured one from the Crystallography Open Database"}, "defect_in_r²SCAN+rVV10": {"supercell_vectors_Å": [[8.287, 0.0, -6.736], [-4.144, 7.177, -6.736], [4.144, 7.177, 6.736]], "the_16_nearest_atoms_from_the_guest_by_charge_Å": {"+1": [["S", 0.04, 2.29, 0.93], ["S", -1.95, -1.2, 0.93], ["S", 2.04, -1.18, 0.93], ["Cd", 0.02, 2.49, -1.65], ["Cd", -2.15, -1.33, -1.65], ["Cd", 2.21, -1.3, -1.65], ["Cd", -2.1, 1.2, 1.88], ["Cd", 2.2, 1.21, 1.87], ["Cd", 0.06, -2.53, 1.87], ["S", -2.01, 1.12, -2.34], ["S", 2.06, 1.14, -2.35], ["S", 0.03, -2.41, -2.36], ["S", -4.13, 2.37, 1.0], ["Cd", -4.1, 2.31, -1.53], ["S", 4.23, 2.38, 0.99], ["S", 0.07, -4.87, 0.99]]}}}, "notes": {"on all the methods": ["Charges from +1 to −1 were calculated, in a supercell of 48 atoms whose images lie 10.7 Å apart. There, at one mean-value k-point, away from Γ, VASP relaxed 33 defect structures with PBEsol, and then, with r²SCAN+rVV10, the best at each charge that the defect held. A relaxation stops, often at its first step in the second functional, once it is predicted to gain under 4 meV more in the first or 8 meV in the second (16 after its first step), and that gain is counted. One that runs out of steps may have up to 50 meV left. The size correction (after Kumagai and Oba) uses a static permittivity of 8.5 to 9.1 by axis. Of the structures in PBEsol, 24 began from random places, at a charge of +1. An earlier best structure at each such charge was also relaxed further in PBEsol, towards a tolerance of 0.2 meV. Where PBEsol left other forms near the best there, the lowest few were relaxed in r²SCAN+rVV10 too. That stage found no clearly lower state that is counted. Since the first supercell's size can decide between close structures, three more of them, at a charge of +1, were relaxed in r²SCAN+rVV10 in a larger one too. No clearly lower state came of that.", "Only its likeliest places and some random ones were calculated, so a lower one may have been missed.", "A guest that takes a host atom's site, and leaves that atom between the others, can count as this defect too, but the search often misses such forms. The values aren't compared with those of the two as separate defects, which may cost less.", "Only the nearest neighbours are listed, so longer bonds may be left out.", "Every value leaves out spin–orbit coupling, which in r²SCAN+rVV10 hardly changes the host's gap.", "The host was relaxed with its symmetry kept. On a coarser k-mesh that both codes took, VASP's gap with the supercell's PAW files differs from our DFT code's in HSE06 by −0.007 eV (−0.3%), and in DD-RSH-CAM by +0.011 eV (+0.4%).", "DD-RSH-CAM's share of exact exchange comes from the electronic permittivity in r²SCAN, and wasn't made self-consistent. Fitted to the screening in the random-phase approximation on r²SCAN's bands, its inverse range is 1.25 Å⁻¹.", "The search can still miss a lower structure. In 91 settled defects of a random sample, twelve further random starting structures at each charge that they held lowered the least energy at some Fermi level by over 0.1 eV in 11, in r²SCAN's first supercell. The median of those falls was 0.4 eV (17% of the gap), and the largest 1.9 eV. Counting unstable charges too, 27 of 424 states fell by over 0.1 eV. This record's search had one more round than was tested there, and how often that still misses a structure wasn't measured.", "To scale any error here, 0.1 eV is 4.5% of this crystal's gap in HSE06. The tests and other runs of ours that the methods' notes cite mostly used earlier builds of the programs."], "on r²SCAN+rVV10": ["Aligned by the mean electrostatic potential, HSE06's valence-band top lies 0.38 eV below r²SCAN+rVV10's, and its conduction-band bottom 0.26 eV above r²SCAN+rVV10's, whose gap is 1.60 eV with the supercell's settings. Unless it is said below, a deep level stays put while those edges move, so its depth changes by that edge's shift.", "With r²SCAN+rVV10, VASP also relaxed the states that are stable or nearly so in a larger supercell, of 96 atoms whose images lie 13.5 Å apart, and corrected them likewise. That changed their energies by 0.00 eV at +1. The results include those changes, while the structures are the first cell's. Any other charge takes the change of the nearest one that was repeated. Counting from the valence-band top, the first cell alone gave (+1/0) shallow, about 0.03 eV from the conduction-band bottom by a hydrogen-like model.", "The level (+1/0) is shallow: no deeper state of its electron was found by a search that began in PBEsol, and a hydrogen-like model with a calculated band mass of 0.17 free-electron masses binds it by roughly 0.03 eV.", "At a charge of +1, it has 3 S at 2.47 to 2.54 Å and 1 Cd at 2.99 Å.", "From its element at 0 K, whatever else that would form, it costs 1.48 eV less.", "With the Fermi level less than 1.19 eV above the valence-band top its energy is below zero, so it would form until it had pushed the Fermi level back.", "The chemical potentials rest on energies at 0 K in r²SCAN+rVV10, by our DFT code, of the elements, the host and any competing phases, each relaxed within its symmetry and searched for lower magnetic states in small cells. Those phases were picked from lists of known and predicted crystals by earlier calculations and learned potentials' estimates, so one may have been missed. Unmeasured cells that seem to be only the host with a little of the guest weren't counted."], "on HSE06": ["Our DFT code then relaxed the perfect cell and two of the defect's structures in HSE06, on the same lattice but without dispersion forces. The perfect cell's atoms hardly moved. The valence-band top and the gap of 2.23 eV are HSE06's by our DFT code for the crystal's own cell, whose atoms were relaxed likewise, but on a k-mesh and with its symmetry kept. That hardly changed the gap.", "At each structure's end our DFT code searched for a lower electronic state, with the net spin free. The atoms were held in that search, so it can miss a state that is lower only once they have moved. For the states that count it found none more than 0.03 eV lower.", "With r²SCAN+rVV10, VASP also relaxed the states that are stable or nearly so in a larger supercell, of 96 atoms whose images lie 13.5 Å apart, and corrected them likewise. That changed their energies by 0.00 eV at +1. HSE06 wasn't run in that cell, and its energies at those charges are given the same changes. Any other charge takes the change of the nearest one that was repeated.", "As the Fermi level rises through the gap, the defect's charge goes from +1 to 0. (+1/0) is shallow: no deeper state of its electron was found, and a hydrogen-like model with a calculated band mass of 0.17 free-electron masses binds it by roughly 0.03 eV. No negative state was found to be stable in the gap.", "Counting from the valence-band top, the study from r²SCAN+rVV10's energies, in the same gap, has (+1/0) shallow, about 0.03 eV from the conduction-band bottom by a hydrogen-like model.", "At a charge of +1, it has 3 S at 2.47 to 2.54 Å and 1 Cd at 2.99 Å.", "In HSE06 some of the charge is in a band at a charge of 0, so that state is left out.", "The defect's own relaxation in HSE06 gained 0.00 eV at +1.", "These further numbers aren't settled. A state at a charge of 0 isn't counted, since some of the charge is in a band. If it is counted, then by HSE06's own states, at +1 and 0, (+1/0) lies 0.60 eV inside the conduction band. The energy of so spread an electron depends on the cell. At its one k-point, the perfect crystal's lowest empty level lies 0.93 eV above the conduction-band bottom, and the electron gains up to 0.11 eV by exchange with itself.", "A shallow level's depth isn't the hybrid's own, since the model takes the mass and permittivity that the study in r²SCAN used."], "on DD-RSH-CAM": ["Our DFT code then relaxed the perfect cell and two of the defect's structures in DD-RSH-CAM, on the same lattice but without dispersion forces. The perfect cell's atoms hardly moved. The valence-band top and the gap of 2.81 eV are DD-RSH-CAM's by our DFT code for the crystal's own cell, whose atoms were relaxed likewise, but on a k-mesh and with its symmetry kept. That hardly changed the gap. DD-RSH-CAM's share of exact exchange falls from 100% at short range to 18% at long range, which is the inverse of the crystal's electronic permittivity, and is half way between at 0.4 Å.", "At each structure's end our DFT code searched for a lower electronic state, with the net spin free. The atoms were held in that search, so it can miss a state that is lower only once they have moved. For the states that count it found none more than 0.03 eV lower.", "With r²SCAN+rVV10, VASP also relaxed the states that are stable or nearly so in a larger supercell, of 96 atoms whose images lie 13.5 Å apart, and corrected them likewise. That changed their energies by 0.00 eV at +1. DD-RSH-CAM wasn't run in that cell, and its energies at those charges are given the same changes. Any other charge takes the change of the nearest one that was repeated.", "As the Fermi level rises through the gap, the defect's charge goes from +1 to 0. (+1/0) is shallow: no deeper state of its electron was found, and a hydrogen-like model with a calculated band mass of 0.17 free-electron masses binds it by roughly 0.03 eV. No negative state was found to be stable in the gap.", "Counting from the valence-band top, the study from r²SCAN+rVV10's energies, in HSE06's gap of 2.2 eV, has (+1/0) shallow, about 0.03 eV from the conduction-band bottom by a hydrogen-like model.", "At a charge of +1, it has 3 S at 2.45 to 2.51 Å.", "In DD-RSH-CAM some of the charge is in a band at a charge of 0, so that state is left out.", "The defect's own relaxation in DD-RSH-CAM gained 0.01 eV at +1.", "These further numbers aren't settled. A state at a charge of 0 isn't counted, since some of the charge is in a band. If it is counted, then by DD-RSH-CAM's own states, at +1 and 0, (+1/0) lies 0.43 eV inside the conduction band. The energy of so spread an electron depends on the cell. At its one k-point, the perfect crystal's lowest empty level lies 0.98 eV above the conduction-band bottom, and the electron gains up to 0.31 eV by exchange with itself.", "A shallow level's depth isn't the hybrid's own, since the model takes the mass and permittivity that the study in r²SCAN used."]}, "run_times": ["HSE06 single point, with a search for lower states, in our DFT code (48 atoms): 164 s on 8 vCPUs (AMD EPYC).", "HSE06 relaxation, with a search for lower states, in our DFT code, 3 runs (48 to 49 atoms): 53 to 235 s each on 8 vCPUs (AMD EPYC).", "HSE06 band edges of the host in our DFT code (4 atoms): 5 s on 16 vCPUs (AMD EPYC).", "HSE06 relaxation of the host's own cell in our DFT code (4 atoms): 7 s on 8 vCPUs (AMD EPYC).", "DD-RSH-CAM single point, with a search for lower states, in our DFT code (48 atoms): 169 s on 8 vCPUs (AMD EPYC).", "DD-RSH-CAM relaxation, with a search for lower states, in our DFT code, 3 runs (48 to 49 atoms): 79 to 340 s each on 8 vCPUs (AMD EPYC).", "DD-RSH-CAM band edges of the host in our DFT code (4 atoms): 6 s on 16 vCPUs (AMD EPYC).", "DD-RSH-CAM relaxation of the host's own cell in our DFT code (4 atoms): 24 s on 8 vCPUs (Intel Xeon).", "HSE06 single point of a reference in our DFT code (1 atoms): 7 s on 8 vCPUs (AMD EPYC).", "r²SCAN+rVV10 single point, with a search for lower states, in our DFT code, 2 runs (48 to 49 atoms): 30 to 124 s each on 8 vCPUs (AMD EPYC, Intel Xeon).", "r²SCAN+rVV10 single point of a reference in our DFT code (1 atoms): 3 s on 8 vCPUs (AMD EPYC)."]}